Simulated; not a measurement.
{"title": "H₂O breaking the last Si–Ge back bond of (*Ge)SiH(OH)₂, on Ge(111), with one H on each top Ge atom", "sort": "cleavage of the last back bond", "process": "chemical etching, by neutral molecules or atoms in a vacuum, with no ions, light or solvent", "equation": "(*Ge)SiH(OH)₂ + H₂O(g) → *GeH + SiH(OH)₃(g)", "notation": "A star marks an atom that is bound to the rest of the solid, a dot a dangling bond, and (g) one molecule or atom in the gas.", "surface": "Ge(111), with one H on each top Ge atom. In place of one H, a further Si atom with H, OH and OH was bound to the surface.", "molecules": ["H₂O, water"], "series": [{"series": "A molecule breaks one of a surface atom's bonds (the proton's relay: none; the surface: Ge(111), with one H on each top Ge atom; the site: 1; the bond: to *Ge (a back bond); the atom's end groups: H(OH)₂; the atom's bonds to the solid: 1; the added atom: Si)", "what_changes": "the etchant", "here": "H₂O"}, {"series": "A molecule breaks one of a surface atom's bonds (the etchant: H₂O; the proton's relay: none; the surface: Ge(111), with one H on each top Ge atom; the site: 1; the bond: to *Ge (a back bond); the atom's bonds to the solid: 1; the added atom: Si)", "what_changes": "the atom's end groups", "here": "H(OH)₂"}], "method": {"slab": "The slab was cut from the bulk crystal, with 3 bilayers and an H-capped back. The lowest bilayer and its H are held. For this record DFT relaxed all but the 27 held atoms of the slab's 77 (Ge₅₄SiH₂₀O₂), in a periodic cell of 12.00 by 12.00 Å at 120° (1.25 nm²) that is 27.5 Å high. The cell's sides and the held atoms' places were set beforehand, with our DFT code, another plane-wave PAW code.", "dft": "Plane-wave PAW DFT in VASP 6.6.1, with a cutoff of 500 eV, a 2×2 mesh of k-points shifted from Γ by 0.5 and 0.5 of a step, Gaussian smearing of 0.01 eV and a dipole correction. Each gas is one molecule in a box, at the same cutoff. The PAW datasets are VASP's Ge_GW, Ge_d, H_GW, O_GW_new and Si, whose projectors are applied in real space on slabs. Of an element's two, the one with the d shell as valence is for its atoms in the bonds that the search named, those that leave, those bound to N, O or F before the step, and a gas's. Structures were converged on r²SCAN+rVV10's own forces, to 0.045 eV/Å unless a doubt says otherwise, by our optimiser, in which a learned potential only chooses the next point. Each energy is then a single point from a fresh start, with its total moment held at a whole number. Where a closed shell on a slab had orbitals that polarise easily, or a narrow gap, a start with opposed moments was tried too, and a triplet if that won, if the gap was narrow or, in r²SCAN+rVV10, if one atom had filled and empty levels close together. A molecule with a small gap was tried at other total moments. Other methods began from r²SCAN+rVV10's moments, and on a slab kept an open shell's total. The lowest state is given, and that search can miss a lower one. The values in HSE06-D3(BJ), rev-vdW-DF2 and RPBE are such single points on r²SCAN+rVV10's structures, and not those methods' own minima or saddles. RPBE has no dispersion term, so can put a state that dispersion binds, as it does a large adsorbed molecule, far too high. Short launches in RPBE start each run, seed its spins, and print the charges of r²SCAN+rVV10's orbitals, which they then hold still. Their energies and forces, of which VASP can warn, aren't used. HSE06's exact exchange is on VASP's coarser grid (PRECFOCK = Fast), which by an estimate puts about 1% of such cases off by 0.02 to 0.05 eV, or over 10% of a small value.", "search": "Paths were searched with the potential PET-MAD (PET-MAD-S 1.6, learned from r²SCAN without spin), with D3(BJ) added. From 1 choice of reacting atoms it relaxed 112 poses with the bonds half made, tried to climb from 16 of them to saddles, and drove the bonds from 10 other starts, and found 22 paths, repeats included. 3 of the lowest paths were then tried in DFT. The record gives one that runs downhill from the gas if there is one, and otherwise the lowest, preferring those without side reactions. Each saddle has a negative curvature in DFT, and was followed down on both sides. A lower path, or another reaction altogether, may exist. Any barrier between the gas and the path's start wasn't searched for in DFT. Beside those counts, a second search from 40 new starts, with another learned potential, offered DFT two further paths. The path that is given came from it. The lowest product was also sought by a second search, from new starts.", "clusters": "A value “on a cluster” is the slab's in HSE06-D3(BJ), plus the named method's less HSE06-D3(BJ)'s on H14Ge4O3Si, which is cut from each structure around the reacting atoms, with H on its 9 cut bonds. A gas is its own cluster. Those runs are PySCF's, all-electron and scalar-relativistic (X2C), with density fitting and no counterpoise correction. The functionals are in x2c-TZVPPall with added diffuse functions, and the VV10 and rVV10 terms are evaluated on densities that were converged without them. CCSD(T) is on restricted Hartree–Fock orbitals in x2c-TZVPPall, with a frozen core, and without the empty natural orbitals that MP2 and HSE06 hardly fill. MP2 adds those orbitals and the step to x2c-QZVPPall with diffuse functions, without extrapolating. Whatever the cluster leaves out, such as most of a molecule's binding by dispersion, stays the hybrid's. As a test of the cut, the change from r²SCAN+rVV10 to HSE06-D3(BJ) in the barrier differs by 0.01 eV between cluster and slab, or 1% of that value. In six steps of deposition, ωB97M-V's values on a cluster lay a mean 0.07 eV (6%) from its values on the whole slab in our DFT code, mostly binding more, and 0.19 eV (25%) for one adsorption.", "zero_point_terms": "They are harmonic, from the vibrations of 13 atoms at and around the reacting bonds, with all the others held. DFT's are from central differences of 0.03 Å, which soften the turning of an X–H, so that a free H₂'s or HF's reads up to about 200i cm⁻¹. "}, "known_errors": ["Where 17 saddles from the same search were set against experiments, mostly for small molecules on silicon and metals, r²SCAN+rVV10's energy from the gas was off by 0.38 eV on average (70% of their mean size), and too low in 16. Against seven measured activation energies of eliminations from silanes, halodisilanes and germanes in the gas, r²SCAN+rVV10 with zero-point terms was off by 0.18 eV on average (8%), and missed our mark on the changes between like reactions (0.28 eV off, or about 100% of their mean size). On those molecules ωB97M-V (7%) and CCSD(T) (5%) met our marks. The highest step of one atom's removal didn't predict the measured activation energies of eight whole etches of Si and SiO₂, and missed our mark. Three of those, all by halogens or their atoms, had a stage for which no path to a stable product was found, and the other five were off by 0.8 eV on average (about 80%). These checks, and any counts of repeated searches, are from calculations in our DFT code, another code. The quickest 26 of 28 steps that were searched afresh in both codes had the same sort of outcome, though in one a search found only a part of the path. Their r²SCAN+rVV10 barriers and other energies differed by a mean 0.018 eV (under 2%), and by at most 0.05 eV but for two reaction energies (0.13 and 0.28 eV), whose searches probably found different products. The other 2 weren't compared.", "In a random 44 steps with a whole barrier, a harder search from another seed moved that by a mean 0.04 eV (3%), and lowered no highest saddle by over 0.05 eV, but in two it found only a barrier 0.3 or 0.5 eV (5 or 48%) higher. Of eight with a partial or stray path, it lowered one by 1.05 eV (75% of those barriers' mean). Of 11 with no barrier, it gave a saddle in one. ", "Energies are electronic ones, extrapolated to no smearing, with no zero-point, thermal or entropy terms and no spin–orbit coupling. They hold for this slab and coverage, and the slab's size wasn't varied for this case."], "reacting_bonds": {"mechanism_searched": "The reacting Si atom gains OH, and the Ge atom from which it parts gains H.", "site_and_mechanism": "directly", "bonds_to_form": ["Si72–O78", "Ge46–H79"], "bonds_to_break": ["O78–H79", "Si72–Ge46"]}, "outcome": "One saddle was found on the path.", "values": [{"quantity": "barrier", "definition": "The energy of the saddle less that of the adsorbed complex. The path itself starts 0.08 eV above the latter, and no barrier between those two was calculated.", "eV": {"r²SCAN+rVV10": 1.08, "CCSD(T) on a cluster": 1.2, "HSE06-D3(BJ)": 1.14, "rev-vdW-DF2": 1.02, "RPBE": 1.1, "ωB97M-V on a cluster": 1.13}, "agreement": "The slab's 3 methods with dispersion span 0.12 eV, or 11% of r²SCAN+rVV10's value.", "zero_point_term_to_add_eV": {"r²SCAN+rVV10": 0.0}}, {"quantity": "saddle's energy from the gas", "definition": "The energy of the saddle less that of the reactants apart. It's negative where the saddle lies below the gas's level.", "eV": {"r²SCAN+rVV10": 0.63, "CCSD(T) on a cluster": 0.83, "HSE06-D3(BJ)": 0.74, "rev-vdW-DF2": 0.62, "RPBE": 0.96, "ωB97M-V on a cluster": 0.74}, "agreement": "The slab's 3 methods with dispersion agree on the sign, and span 0.12 eV, or 19% of r²SCAN+rVV10's value. RPBE, without dispersion, has the same sign as r²SCAN+rVV10.", "zero_point_term_to_add_eV": {"r²SCAN+rVV10": 0.1}}, {"quantity": "reverse barrier", "definition": "The energy of the saddle less that of the path's end.", "eV": {"r²SCAN+rVV10": 1.63, "CCSD(T) on a cluster": 1.82, "HSE06-D3(BJ)": 1.59, "rev-vdW-DF2": 1.48, "RPBE": 1.74, "ωB97M-V on a cluster": 1.75}, "agreement": "The slab's 3 methods with dispersion span 0.15 eV, or 9% of r²SCAN+rVV10's value.", "zero_point_term_to_add_eV": {"r²SCAN+rVV10": 0.11}}, {"quantity": "adsorption energy", "definition": "The energy of the adsorbed complex less that of the reactants apart. It's negative where the gas binds, before it reacts. Only places near the reacting sites were searched.", "eV": {"r²SCAN+rVV10": -0.45, "CCSD(T) on a cluster": -0.37, "HSE06-D3(BJ)": -0.4, "rev-vdW-DF2": -0.4, "RPBE": -0.14, "ωB97M-V on a cluster": -0.39}, "agreement": "The slab's 3 methods with dispersion agree on the sign, and span 0.05 eV, or 11% of r²SCAN+rVV10's value. RPBE, without dispersion, has the same sign as r²SCAN+rVV10.", "zero_point_term_to_add_eV": {"r²SCAN+rVV10": 0.1}}, {"quantity": "reaction energy", "definition": "The energy of the products apart less that of the reactants apart. It's negative where the step releases energy. The surface after was relaxed from this path's end, and may not be in its lowest form.", "eV": {"r²SCAN+rVV10": -0.76, "CCSD(T) on a cluster": -0.72, "HSE06-D3(BJ)": -0.54, "rev-vdW-DF2": -0.63, "RPBE": -0.92, "ωB97M-V on a cluster": -0.74}, "agreement": "The slab's 3 methods with dispersion agree on the sign, and span 0.22 eV, or 29% of r²SCAN+rVV10's value. RPBE, without dispersion, has the same sign as r²SCAN+rVV10.", "zero_point_term_to_add_eV": {"r²SCAN+rVV10": -0.01}}, {"quantity": "reaction energy before anything leaves", "definition": "The energy of the path's end less that of the reactants apart.", "eV": {"r²SCAN+rVV10": -1.0, "CCSD(T) on a cluster": -0.99, "HSE06-D3(BJ)": -0.84, "rev-vdW-DF2": -0.86, "RPBE": -0.78, "ωB97M-V on a cluster": -1.01}, "agreement": "The slab's 3 methods with dispersion agree on the sign, and span 0.16 eV, or 16% of r²SCAN+rVV10's value. RPBE, without dispersion, has the same sign as r²SCAN+rVV10.", "zero_point_term_to_add_eV": {"r²SCAN+rVV10": -0.01}}, {"quantity": "desorption energy of what leaves", "definition": "The energy of the products apart less that of the path's end. It includes the surface's relaxation afterwards, and no barrier to it was searched for.", "eV": {"r²SCAN+rVV10": 0.24, "CCSD(T) on a cluster": 0.27, "HSE06-D3(BJ)": 0.3, "rev-vdW-DF2": 0.24, "RPBE": -0.14, "ωB97M-V on a cluster": 0.27}, "agreement": "The slab's 3 methods with dispersion agree on the sign, and span 0.06 eV, or 25% of r²SCAN+rVV10's value. RPBE, without dispersion, has the opposite sign to r²SCAN+rVV10.", "zero_point_term_to_add_eV": {"r²SCAN+rVV10": -0.01}}], "rate_constants": {"about": "log₁₀ of rates in s⁻¹ over one saddle at one site, by harmonic transition-state theory. Each takes its method's energies, and r²SCAN+rVV10's quantum vibrations of the atoms that the zero-point terms cover, with those under 50 cm⁻¹ raised to that. The spread is that of the methods with dispersion. It isn't the whole error, since tunnelling, other paths, anharmonic motion and the other atoms' entropy are left out. None is given where a barrier is too low for the theory, or from a molecule that the method binds by under 3kT. They haven't been checked against measurements, and aren't rates of growth or etching.", "tables": [{"of": "From the gas over the saddle. It's for a free site and an ideal gas at 1 Torr, and holds while adsorbed molecules mostly desorb again. None is given where they would mostly fill the site.", "rates": [{"celsius": 25, "log10_per_second": {"r²SCAN+rVV10": -9.9, "CCSD(T) on a cluster": -13.2, "HSE06-D3(BJ)": -11.7, "rev-vdW-DF2": -9.6, "RPBE": -15.4, "ωB97M-V on a cluster": -11.7}, "spread_in_decades": 3.6}, {"celsius": 250, "log10_per_second": {"r²SCAN+rVV10": -4.7, "CCSD(T) on a cluster": -6.6, "HSE06-D3(BJ)": -5.8, "rev-vdW-DF2": -4.6, "RPBE": -7.9, "ωB97M-V on a cluster": -5.7}, "spread_in_decades": 2.0}, {"celsius": 600, "log10_per_second": {"r²SCAN+rVV10": -1.9, "CCSD(T) on a cluster": -3.0, "HSE06-D3(BJ)": -2.5, "rev-vdW-DF2": -1.8, "RPBE": -3.8, "ωB97M-V on a cluster": -2.5}, "spread_in_decades": 1.2}]}, {"of": "From the adsorbed complex over the saddle. The molecule can desorb instead, so this doesn't rank gases by how readily they react.", "rates": [{"celsius": 25, "log10_per_second": {"r²SCAN+rVV10": -6.2, "CCSD(T) on a cluster": -8.2, "HSE06-D3(BJ)": -7.2, "rev-vdW-DF2": -5.1, "RPBE": null, "ωB97M-V on a cluster": -7.0}, "spread_in_decades": 3.1}, {"celsius": 250, "log10_per_second": {"r²SCAN+rVV10": 1.7, "CCSD(T) on a cluster": 0.5, "HSE06-D3(BJ)": 1.1, "rev-vdW-DF2": 2.3, "RPBE": null, "ωB97M-V on a cluster": 1.2}, "spread_in_decades": 1.8}, {"celsius": 600, "log10_per_second": {"r²SCAN+rVV10": 5.8, "CCSD(T) on a cluster": 5.1, "HSE06-D3(BJ)": 5.5, "rev-vdW-DF2": 6.2, "RPBE": null, "ωB97M-V on a cluster": 5.6}, "spread_in_decades": 1.1}]}, {"of": "Backwards from the path's end over the saddle. The molecule can desorb instead, so this doesn't rank gases by how readily they react.", "rates": [{"celsius": 25, "log10_per_second": {"r²SCAN+rVV10": -18.0, "CCSD(T) on a cluster": -21.2, "HSE06-D3(BJ)": -17.1, "rev-vdW-DF2": -15.3, "RPBE": null, "ωB97M-V on a cluster": -19.9}, "spread_in_decades": 5.9}, {"celsius": 250, "log10_per_second": {"r²SCAN+rVV10": -5.4, "CCSD(T) on a cluster": -7.2, "HSE06-D3(BJ)": -4.9, "rev-vdW-DF2": -3.9, "RPBE": null, "ωB97M-V on a cluster": -6.5}, "spread_in_decades": 3.3}, {"celsius": 600, "log10_per_second": {"r²SCAN+rVV10": 1.3, "CCSD(T) on a cluster": 0.2, "HSE06-D3(BJ)": 1.6, "rev-vdW-DF2": 2.2, "RPBE": null, "ωB97M-V on a cluster": 0.6}, "spread_in_decades": 2.0}]}]}, "notes": ["A separate search over sites and conformers found no product of this equation alone that lies more than 0.05 eV below this path's."], "states": {"about": "All of these are r²SCAN+rVV10's, unless a key names another method. An atom's number is its place in the cell, and a bonded neighbour is any atom within about 1.3 times the sum of the covalent radii, which at a saddle can be a mere contact. Energies count from the surface before the step, with any arriving gas far away. An imaginary wavenumber is from DFT's curvature along a direction that the optimiser's model gave, so its size is roughly a lower limit. Stiff vibrations are the harmonic ones above 1300 cm⁻¹, of the atoms around the reacting bonds alone. A slab's gap and edges are those of the whole thin slab at its k-points, surface states and underside included, so they aren't the material's own. Those points omit Γ, so they can overstate even the slab's gap, and serve only to compare states. Where a molecule has no bound empty level, its LUMO is a state of its box. The dipole is the whole cell's, and is positive where its positive end is on top. Bader's charges are left out where their basins were doubtful, and on a slab with covalent bonds between like atoms, where their signs can mislead. Hirshfeld's are on another scale, and are usually several times smaller. ", "in_order": [{"state": "the surface before the step", "is": "a minimum", "lengths_Å": {"Si72–Ge46": 2.39}, "stiff_vibrations_per_cm": [2211, 3758, 3774], "bonded_neighbours_Å": {"Ge46": "Si72 2.39, Ge39 2.44, Ge37 2.44, Ge40 2.45", "Si72": "H73 1.48, O74 1.63, O76 1.64, Ge46 2.39"}, "hirshfeld_charges_e": {"Ge46": -0.02, "Si72": 0.38}, "gap_eV": {"r²SCAN+rVV10": 1.48, "HSE06-D3(BJ)": 1.82}, "band_edges_from_the_vacuum_eV": {"r²SCAN+rVV10": {"highest_filled": -5.02, "lowest_empty": -3.53}, "HSE06-D3(BJ)": {"highest_filled": -5.21, "lowest_empty": -3.4}}, "dipole_e_Å": -0.23}, {"state": "the arriving gas", "is": "a molecule of H₂O", "lengths_Å": {"O78–H79": 0.96}, "stiff_vibrations_per_cm": [1629, 3778, 3882], "bonded_neighbours_Å": {"O78": "H79 0.96, H80 0.96", "H79": "O78 0.96"}, "hirshfeld_charges_e": {"O78": -0.31, "H79": 0.15}, "homo_lumo_gap_eV": {"r²SCAN+rVV10": 7.19, "HSE06-D3(BJ)": 7.95}}, {"state": "the adsorbed complex", "is": "a minimum off the path, the lowest that was found with the gas whole, which may lie at another site", "energy_eV": -0.45, "lengths_Å": {"O78–H79": 0.97, "O78–H75": 1.8, "H79–O76": 2.09}, "stiff_vibrations_per_cm": [1620, 2196, 3426, 3667, 3750, 3820], "bonded_neighbours_Å": {"H75": "O74 0.98", "O76": "H77 0.96, Si72 1.66", "O78": "H80 0.96, H79 0.97", "H79": "O78 0.97"}, "hirshfeld_charges_e": {"H75": 0.12, "O76": -0.28, "O78": -0.25, "H79": 0.13}, "gap_eV": {"r²SCAN+rVV10": 1.47, "HSE06-D3(BJ)": 1.81}, "dipole_e_Å": -0.26}, {"state": "the path's start", "is": "a minimum", "energy_eV": -0.37, "lengths_Å": {"Si72–O78": 3.73, "Ge46–H79": 4.66, "O78–H79": 0.97, "Si72–Ge46": 2.4}}, {"state": "the saddle", "is": "a saddle", "energy_eV": 0.63, "lengths_Å": {"Si72–O78": 1.85, "Ge46–H79": 2.49, "O78–H79": 0.99, "Si72–Ge46": 3.02}, "angles_deg": {"H79–O78–Si72": 116, "Ge46–Si72–O78": 74, "O78–H79–Ge46": 118, "Si72–Ge46–H79": 52}, "stiff_vibrations_per_cm": [1482, 2277, 3347, 3656, 3736, 3754], "bonded_neighbours_Å": {"Ge46": "Ge40 2.46, Ge39 2.46, Ge37 2.49", "Si72": "H73 1.47, O76 1.62, O74 1.62, O78 1.85", "O78": "H80 0.97, H79 0.99, Si72 1.85", "H79": "O78 0.99"}, "hirshfeld_charges_e": {"Ge46": -0.09, "Si72": 0.47, "O78": -0.11, "H79": 0.14}, "gap_eV": {"r²SCAN+rVV10": 1.45, "HSE06-D3(BJ)": 1.79}, "dipole_e_Å": 0.2}, {"state": "the path's end", "is": "a minimum", "energy_eV": -1.0, "lengths_Å": {"Si72–O78": 1.64, "Ge46–H79": 1.54, "O78–H79": 2.79, "Si72–Ge46": 4.77}, "stiff_vibrations_per_cm": [2044, 2275, 3805, 3811, 3846], "bonded_neighbours_Å": {"Ge46": "H79 1.54, Ge40 2.44, Ge37 2.44, Ge39 2.44", "Si72": "H73 1.47, O74 1.63, O76 1.63, O78 1.64", "O78": "H80 0.96, Si72 1.64", "H79": "Ge46 1.54"}, "hirshfeld_charges_e": {"Ge46": 0.06, "Si72": 0.49, "O78": -0.3, "H79": -0.06}, "gap_eV": {"r²SCAN+rVV10": 1.48, "HSE06-D3(BJ)": 1.82}, "dipole_e_Å": -0.16}, {"state": "the surface after the step", "is": "a minimum", "lengths_Å": {"Ge46–H79": 1.54}, "stiff_vibrations_per_cm": [2037], "bonded_neighbours_Å": {"Ge46": "H79 1.54, Ge40 2.44, Ge39 2.44, Ge37 2.44", "H79": "Ge46 1.54"}, "hirshfeld_charges_e": {"Ge46": 0.05, "H79": -0.06}, "gap_eV": {"r²SCAN+rVV10": 1.49, "HSE06-D3(BJ)": 1.82}, "band_edges_from_the_vacuum_eV": {"r²SCAN+rVV10": {"highest_filled": -4.69, "lowest_empty": -3.2}, "HSE06-D3(BJ)": {"highest_filled": -4.87, "lowest_empty": -3.05}}, "dipole_e_Å": 0.0}, {"state": "the leaving gas", "is": "a molecule of SiH₄O₃", "lengths_Å": {"Si72–O78": 1.64}, "stiff_vibrations_per_cm": [2271, 3838, 3862, 3865], "bonded_neighbours_Å": {"Si72": "H73 1.47, O74 1.63, O76 1.63, O78 1.64", "O78": "H80 0.96, Si72 1.64"}, "hirshfeld_charges_e": {"Si72": 0.49, "O78": -0.31}, "homo_lumo_gap_eV": {"r²SCAN+rVV10": 7.49, "HSE06-D3(BJ)": 8.07}}]}, "structures": {"about": "Positions in Å of the reacting groups and the atoms that hold them, with the vacuum along +z. The minima and saddles are r²SCAN+rVV10's. The slab is periodic in its plane, so two bonded atoms may be printed a cell apart.", "the path's start": "Ge37 2.03 8.08 14.06; Ge39 4.00 4.63 14.07; Ge40 5.98 8.08 14.05; Ge46 4.01 6.93 14.92; Si72 4.02 6.94 17.32; H73 3.08 7.98 17.82; O74 3.60 5.46 17.86; H75 2.65 5.29 18.03; O76 5.50 7.37 17.86; H77 6.28 7.03 17.41; O78 0.89 5.13 18.27; H79 0.42 5.63 17.59; H80 0.57 5.48 19.11", "the saddle": "Ge37 2.09 8.04 14.06; Ge39 4.00 4.70 14.07; Ge40 5.94 8.05 14.07; Ge46 4.04 6.92 15.13; Si72 4.12 6.87 18.15; H73 3.77 6.94 19.58; O74 4.44 5.29 17.98; H75 4.72 4.95 17.12; O76 5.16 8.10 18.00; H77 5.50 8.32 17.12; O78 2.39 7.35 17.70; H79 2.17 7.29 16.74; H80 1.66 7.03 18.25", "the path's end": "Ge37 2.00 8.09 14.06; Ge39 4.00 4.62 14.08; Ge40 6.00 8.08 14.05; Ge46 4.00 6.94 14.83; Si72 4.40 4.61 18.98; H73 4.48 4.70 20.45; O74 4.52 3.02 18.67; H75 4.58 2.75 17.75; O76 5.62 5.41 18.24; H77 5.40 6.26 17.85; O78 3.04 5.31 18.40; H79 3.99 6.97 16.38; H80 2.19 5.03 18.76"}, "run_times": ["relaxations with the learned potential PET-MAD and D3(BJ) (77 atoms): 75 s on 8 vCPUs (AMD EPYC).", "search for the step's paths with the learned potential PET-MAD and D3(BJ) (80 atoms): 1,715 s on 16 vCPUs (Intel Xeon).", "starts for a second search with the learned potential PET-MAD and D3(BJ) (80 atoms): 279 s on 8 vCPUs (AMD EPYC).", "searches for saddles and their ends with a learned potential, and not DFT (80 atoms): 94 s on one shared H100.", "single points on a second search's paths with the learned potential PET-MAD and D3(BJ) (80 atoms): 119 s on 4 vCPUs (AMD EPYC).", "search for the lowest product with the learned potential PET-MAD and D3(BJ) (80 atoms): 150 s on 16 vCPUs (AMD EPYC).", "first guesses at the step's saddles with the learned potential PET-MAD and D3(BJ) (80 atoms): 312 s on 16 vCPUs (AMD EPYC).", "relaxations with a learned potential, and not DFT (72 atoms): 15 s on one shared H100.", "checks of the proposed structures with the learned potential PET-MAD and D3(BJ) (80 atoms): 80 s on 8 vCPUs (AMD EPYC).", "single points of a molecule or a capped cluster in HSE06-D3(BJ), ωB97M-V, r²SCAN+rVV10, in a triple-zeta basis, in PySCF, 4 runs (3 to 19 atoms): 12 to 193 s each on 8 vCPUs (AMD EPYC, Intel Xeon).", "CCSD(T) of a molecule or a capped cluster in a triple-zeta basis, with MP2 in a quadruple-zeta one, in PySCF, 2 runs (14 to 19 atoms): 397 to 2,258 s each on 16 vCPUs (AMD EPYC).", "CCSD(T) of a molecule or a capped cluster in a triple-zeta basis, with MP2 in a quadruple-zeta one, in PySCF, 2 runs (3 to 8 atoms): 6 to 28 s each on 8 vCPUs (AMD EPYC).", "single points of a molecule or a capped cluster in HSE06-D3(BJ), ωB97M-V, r²SCAN+rVV10, in a triple-zeta basis, in PySCF, 3 runs (22 atoms): 159 to 167 s each on 16 vCPUs (AMD EPYC).", "CCSD(T) of a molecule or a capped cluster in a triple-zeta basis, with MP2 in a quadruple-zeta one, in PySCF, in which at least one calculation stopped for want of memory, 3 runs (22 atoms): 79 to 87 s each on 16 vCPUs (AMD EPYC, Intel Xeon).", "CCSD(T) of a molecule or a capped cluster in a triple-zeta basis, with MP2 in a quadruple-zeta one, in PySCF, 3 runs (22 atoms): 1,610 to 3,140 s each on 32 vCPUs (AMD EPYC, Intel Xeon)."]}